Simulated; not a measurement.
{"film": "amorphous InGaZnO₄ of low density (5.53 g/cm³)", "defect": "one added H", "series": "Added H atoms in amorphous InGaZnO₄ of low density (5.53 g/cm³), from site to site", "method": "Plane-wave PAW DFT in our DFT code, at the one k-point (¼, ¼, ¼) and at the film's own fixed lattice. r²SCAN found the structures, with the middle of a smooth cutoff at 330 eV in the searches and then at 540 eV. HSE06, DD-PBE0 and HISS are single points at those structures, at 510 eV. DD-PBE0 has 1/ε∞ = 0.292 of exact exchange, by the film's calculated ε∞, and HISS is a double range-separated hybrid. An even number of electrons was relaxed without spin, and then tested for a lower magnetic state in r²SCAN, but in the hybrids only at saddles with a narrow gap. \"HSE06, relaxed\" is no single point, but has each structure converged again in HSE06. At each charge DFT relaxed starting structures about the site, and for a full shell that stayed there a learned potential proposed more. The lowest form at the site was taken, which needn't be the lowest in the cell. Where hops were searched, it then settled, step by step, into any lower minimum that it reaches with its electrons kept, either over less than 0.2 eV or, if that minimum is no hop away, by a way no higher than its lowest hop. Values are for the settled form unless they say otherwise. H was searched throughout one sphere, of radius 3.5 Å about an O, so its forms lie at different places. At +1 it's a hydroxyl. At −1 it was searched as H⁻ on metal, and separately as a hydroxyl beside two electrons that metals trap within 4.2 Å of the H, and a level takes the lower of those in each method unless it says otherwise. That second search mostly began by drawing two metals together as the O between them made way. It had no learned potential, hops or settling, so how fast its form arises is unknown, and charge 0 wasn't started from it. A hop moves an O or H by over 1.5 Å to another site, or changes what an H is bonded to. It keeps any trapped electrons at every minimum and saddle on its way, and in r²SCAN has a barrier back of at least 0.15 eV. Its barrier is r²SCAN's highest saddle over the start, with no zero-point energy or correction for images. Where it has several, those within 0.1 eV of that one were tested too, and some lower ones, as where its prefactor is large. Its rate adds the waiting time over any of them that lengthens the wait by a quarter or more in some method. An untested one may still be the slowest. A rate is along that one way, and counts no time in any minimum but the start. A hop's end may fall further. A single hop may be undone, so these aren't the activation energies of diffusion. Climbing-image nudged elastic bands (NEBs) ran towards the likeliest neighbouring minima. A saddle was sought at each hump, and any that converged was relaxed down both sides, until saddles, or NEBs with no hump, joined the two ends, or a few rounds had run. The lowest hops found are given, with each sort of end in turn. Rates are from harmonic transition-state theory with quantum modes and no thermal expansion, times Skodje and Truhlar's tunnelling factor for a parabolic barrier. A prefactor is one saddle's rate divided by exp(−barrier/kT), so it includes the zero-point energy, which the barrier leaves out. Every method's rate has r²SCAN's prefactor, in which any other mode within 15 cm⁻¹ of zero counts as 15. The modes are the whole cell's, at the lower cutoff. Structures and charges are r²SCAN's. In, Ga and Zn count as bonded to O within 2.65, 2.35 and 2.5 Å, and to H within 2.45, 2.2 and 2.25. A bond to O is broken or made if it passes that by 0.15 Å on both sides. Coordinates are in Å from the O, the vacant site, the H or the middle of two H.", "film's_making": "The film is modelled by 8 cubic, periodic and stoichiometric cells of 168 atoms, with no surface and no hydrogen of their own. A learned potential cooled each from a melt, at 10 K/ps from 1,900 to 700 K, in a swollen box that it then released, which left it less dense, with wider voids. r²SCAN relaxed the cells to zero pressure, though a cube keeps a shear stress of about 1 GPa, and aged them: it put a vacancy (neutral, and +2) or a proton at each O, or a hydride beside each metal atom, relaxed, undid that and relaxed again, and kept any form that was over 0.04 eV lower with no O–O or metal–metal bond. A wider search can still find lower ones. A sputtered or ALD film isn't made so, and its structure may differ.", "known_errors": "At 34 sites r²SCAN's search was repeated with twice the effort and another seed. Of their 50 lowest barriers, 37 stayed within 0.05 eV. The rest moved by a median of 24%, and three several-fold, mostly as the defect began in another form. At the full cutoff and with opposite finite differences, 12 hops' r²SCAN prefactors moved by 0.08 of a decade (root mean square; 20%), but the harmonic approximation itself wasn't tested. Converged again in cells eight times as large, in r²SCAN at the lower cutoff, 61 barriers moved by 0.10 eV (root mean square; 12% of their mean), and most where the defect rearranges the film widely. Nine more had saddles whose filled level lay over r²SCAN's conduction edge or within 0.3 eV of it, and at least four of those ionised. Even with their electrons kept at the defect, the nine fell by 25% on average (17% in HSE06 at those structures), and two by over 75%. At the same structures, 31 r²SCAN barriers differed in VASP by 0.05 eV (root mean square; 6%). Against the RPA at the same structures, 36 barriers of defects with H were on average 12% lower in r²SCAN, and 7 to 8% in HSE06 and DD-PBE0, while HISS's scattered by 12%. For 24 of bare vacancies, the root mean square difference was 5% in HSE06 and DD-PBE0, 10% in r²SCAN and 14% in HISS. ", "lab_check": "We found no measurement of single hops in a film, or of H⁻'s, so only H⁺'s long-range diffusion was tested. For H⁺ in crystalline In₂O₃, HSE06's diffusivity at 450 °C was 6 times the measured one, within our bar of 30 times, but its activation energy was 44% (0.21 eV) too high, which misses our bar of 25%. In amorphous InGaZnO₄, HSE06's diffusivity (a geometric mean of eight cells) was off from four measured ones by a factor of 12 (from the logarithms' root mean square), within the bar of 30, being about 12 times too low at 100 °C and 19 times too high at 400. Its activation energy was 54% (0.44 eV) over the slope through those four, which misses the bar of 25%, and the other methods' were 46 to 68% over. The search was widened after the first comparison, in which HSE06 had a factor of 14 and 61%. The four are from one study, by way of a later paper's figure, of films rich in H whose ratio we took to be 1:1:1, and don't lie on one line: deuterium's slope up to 200 °C is 0.89 eV, and H's from 300 °C is 1.29. In crystalline ZnO, where we set no bar as measured slopes disagree, HSE06's diffusivity at 300 °C was about 85 times two measured ones, which traps may lower. Models of films' anneals and transistors' drift that were built on like calculations have missed their tests against measurements.", "cell": {"atoms": "In24 Ga24 Zn24 O96", "side_Å": 13.13, "film's_density_g/cm³": 5.53}, "site": "cell 3, site 129, an O that was chosen at random, apart from its cell's others", "charges": [{"charge": "+1", "start": {"hydrogen_is": "a hydroxyl", "hydrogen": [{"nearest_O_Å": 0.986, "next_O_Å": 1.85, "between_those_O_Å": 2.78, "nearest_O's_metals": "Zn at 2.12 Å (4 O), In at 2.17 Å (5 O), In at 2.21 Å (6 O)", "Bader_charge_e": 0.61}]}, "search": "17 relaxations at neighbouring places, 56 NEBs and 63 saddles, after pooling with another search in this cell", "hops": [{"hop": "the proton moves to another O", "saddles_on_the_way": 3, "at_the_highest": "H turns on its O", "H_moves_Å": [2.57], "film's_change": {"furthest_move": "Zn by 1.19 Å", "move_over_0.5_Å": "5 Zn, 1 In and 1 O", "bonds_broken": "1 In–O and 4 Zn–O", "bonds_made": "1 In–O, 1 Ga–O and 6 Zn–O"}, "saddle": {"its_unstable_mode_moves_most": "H", "hydrogen": [{"nearest_O_Å": 0.958, "next_O_Å": 2.54, "between_those_O_Å": 2.73, "nearest_O's_metals": "In at 2.08 Å (5 O), In at 2.09 Å (6 O)", "Bader_charge_e": 0.57}], "atoms_within_3.5_Å_of_the_moving_H_xyz": "H 0.00 0.00 0.00; O 0.57 0.35 0.68; Zn 0.50 -1.12 -1.96; O 1.61 0.78 -1.80; O 1.20 -2.18 -0.61; In 0.30 -0.21 2.67; In 2.32 1.37 0.16; O -0.77 0.07 -2.70; Zn 0.18 2.43 -1.62; O -1.19 2.66 -0.24; O -0.38 1.76 2.80; O -1.91 -0.62 2.79; O 0.64 -2.20 2.61", "imaginary_wavenumber_cm⁻¹": 400}, "end": {"hydrogen_is": "a hydroxyl", "hydrogen": [{"nearest_O_Å": 1.042, "next_O_Å": 1.46, "between_those_O_Å": 2.49, "nearest_O's_metals": "Zn at 1.96 Å (4 O), In at 2.19 Å (6 O), In at 2.36 Å (6 O)", "Bader_charge_e": 0.62}]}, "end_over_the_start_eV": {"r²SCAN": 0.24, "HSE06": 0.13, "DD-PBE0": 0.14, "HISS": 0.19}, "barrier_eV": {"r²SCAN": 0.75, "HSE06": 0.75, "DD-PBE0": 0.76, "HISS": 0.79, "HSE06, relaxed": 0.76}, "barrier's_range_across_methods": {"eV": 0.05, "percent_of_their_mean": 6}, "repeats": [{"method": "Exact exchange with RPA correlation in our DFT code, on r²SCAN's orbitals, with a screening cutoff of 200 eV and at the same k-point and structures. The program warns of so coarse a mesh, but in one InGaZnO₄ cell a 2×2×2 one moved a level and two barriers by under 0.01 eV (about 1% of a barrier).", "barrier_eV": 0.75}], "zero-point_change_eV": -0.07, "other_saddles_that_slow_it": [{"over_r²SCAN's_highest_eV": {"r²SCAN": -0.24, "HSE06": -0.34, "DD-PBE0": -0.35, "HISS": -0.34}, "imaginary_wavenumber_cm⁻¹": 38, "zero-point_change_eV": -0.02, "prefactor_THz": {"100 °C": 9.3, "250 °C": 8.1, "400 °C": 7.5}}], "rates": {"100 °C": {"prefactor_THz": 500.0, "log10_of_the_rate_per_second": {"r²SCAN": 4.6, "HSE06": 4.5, "DD-PBE0": 4.4, "HISS": 4.0, "HSE06, relaxed": 4.4}, "range_in_decades": 0.6, "H's_rate_over_D's": 1.5}, "250 °C": {"prefactor_THz": 420.0, "log10_of_the_rate_per_second": {"r²SCAN": 7.3, "HSE06": 7.3, "DD-PBE0": 7.2, "HISS": 7.0, "HSE06, relaxed": 7.3}, "range_in_decades": 0.4, "H's_rate_over_D's": 1.3}, "400 °C": {"prefactor_THz": 400.0, "log10_of_the_rate_per_second": {"r²SCAN": 8.7, "HSE06": 8.9, "DD-PBE0": 8.8, "HISS": 8.6, "HSE06, relaxed": 8.8}, "range_in_decades": 0.3, "H's_rate_over_D's": 1.2}}, "notes": ["At the end, relaxing in HSE06 led to another structure, with a move of 0.6 Å, so that has no value.", "Its rates, and H's over D's (in r²SCAN), count the other saddle given too, while the barrier and the prefactor beside them are those of r²SCAN's highest alone. A height over it is from single points at both saddles, as the search left them, with spin tested only at a narrow gap. Relaxed HSE06 takes HSE06's."]}, {"hop": "the proton moves to another O", "saddles_on_the_way": 4, "H_moves_Å": [3.44], "film's_change": {"furthest_move": "In by 1.81 Å", "move_over_0.5_Å": "1 In, 6 Zn, 9 O and 1 Ga", "bonds_broken": "2 In–O and 8 Zn–O", "bonds_made": "3 In–O, 1 Ga–O and 7 Zn–O"}, "saddle": {"its_unstable_mode_moves_most": "H", "hydrogen": [{"nearest_O_Å": 1.225, "next_O_Å": 1.23, "between_those_O_Å": 2.4, "nearest_O's_metals": "Zn at 1.95 Å (4 O), In at 2.11 Å (5 O), In at 2.25 Å (6 O)", "Bader_charge_e": 0.61}], "atoms_within_3.5_Å_of_the_moving_H_xyz": "H 0.00 0.00 0.00; O -1.02 0.55 0.39; O 1.16 -0.38 0.03; In 0.73 1.45 1.49; In 0.73 -2.29 -0.74; O -1.36 -2.22 -0.87; Zn -1.95 1.76 -0.82; O 1.41 2.36 -0.46; O -1.02 0.91 -2.46; In -2.09 -0.30 2.01; O -0.04 0.21 3.04; In 3.02 0.88 -0.25; Zn 0.46 2.36 -2.14; Zn -2.29 -1.28 -2.11; O 0.86 -1.45 -2.93", "imaginary_wavenumber_cm⁻¹": 971}, "end": {"hydrogen_is": "a hydroxyl", "hydrogen": [{"nearest_O_Å": 0.991, "next_O_Å": 1.76, "between_those_O_Å": 2.62, "nearest_O's_metals": "In at 2.12 Å (6 O), In at 2.27 Å (6 O), In at 2.52 Å (6 O)", "Bader_charge_e": 0.6}]}, "end_over_the_start_eV": {"r²SCAN": 0.6, "HSE06": 0.57, "DD-PBE0": 0.58, "HISS": 0.65, "HSE06, relaxed": 0.6}, "barrier_eV": {"r²SCAN": 0.77, "HSE06": 0.79, "DD-PBE0": 0.82, "HISS": 0.92, "HSE06, relaxed": 0.82}, "barrier's_range_across_methods": {"eV": 0.14, "percent_of_their_mean": 17}, "zero-point_change_eV": -0.14, "other_saddles_that_slow_it": [{"over_r²SCAN's_highest_eV": {"r²SCAN": -0.03, "HSE06": -0.04, "DD-PBE0": -0.05, "HISS": -0.12}, "imaginary_wavenumber_cm⁻¹": 400, "zero-point_change_eV": -0.07, "prefactor_THz": {"100 °C": 500.0, "250 °C": 420.0, "400 °C": 400.0}}, {"over_r²SCAN's_highest_eV": {"r²SCAN": -0.27, "HSE06": -0.38, "DD-PBE0": -0.4, "HISS": -0.47}, "imaginary_wavenumber_cm⁻¹": 38, "zero-point_change_eV": -0.02, "prefactor_THz": {"100 °C": 9.3, "250 °C": 8.1, "400 °C": 7.5}}], "rates": {"100 °C": {"prefactor_THz": 1700.0, "log10_of_the_rate_per_second": {"r²SCAN": 4.4, "HSE06": 4.2, "DD-PBE0": 4.0, "HISS": 2.8, "HSE06, relaxed": 3.8}, "range_in_decades": 1.6, "H's_rate_over_D's": 2.2}, "250 °C": {"prefactor_THz": 560.0, "log10_of_the_rate_per_second": {"r²SCAN": 7.0, "HSE06": 6.9, "DD-PBE0": 6.7, "HISS": 5.9, "HSE06, relaxed": 6.6}, "range_in_decades": 1.1, "H's_rate_over_D's": 1.9}, "400 °C": {"prefactor_THz": 320.0, "log10_of_the_rate_per_second": {"r²SCAN": 8.4, "HSE06": 8.4, "DD-PBE0": 8.2, "HISS": 7.6, "HSE06, relaxed": 8.2}, "range_in_decades": 0.8, "H's_rate_over_D's": 1.7}}, "notes": ["Its rates, and H's over D's (in r²SCAN), count the other saddles given too, while the barrier and the prefactor beside them are those of r²SCAN's highest alone. A height over it is from single points at both saddles, as the search left them, with spin tested only at a narrow gap. Relaxed HSE06 takes HSE06's."]}, {"hop": "the proton moves to another O", "saddles_on_the_way": 3, "H_moves_Å": [2.8], "film's_change": {"furthest_move": "Zn by 1.17 Å", "move_over_0.5_Å": "5 Zn, 1 In and 1 O", "bonds_broken": "2 In–O and 5 Zn–O", "bonds_made": "1 In–O and 6 Zn–O"}, "saddle": {"its_unstable_mode_moves_most": "H", "hydrogen": [{"nearest_O_Å": 1.173, "next_O_Å": 1.26, "between_those_O_Å": 2.36, "nearest_O's_metals": "Zn at 2.09 Å (5 O), In at 2.10 Å (5 O), In at 2.11 Å (4 O)", "Bader_charge_e": 0.62}], "atoms_within_3.5_Å_of_the_moving_H_xyz": "H 0.00 0.00 0.00; O -0.53 0.18 1.03; O 0.35 0.37 -1.15; Zn -1.38 1.56 -0.30; Zn -1.19 -1.66 -1.22; In 1.21 0.97 1.90; O -0.28 -2.50 0.17; O -2.18 -0.06 -1.66; Zn 1.54 2.10 -1.16; O 2.46 -0.68 1.29; Ga 1.35 -0.23 -2.59; O 0.07 3.01 -0.25; In 1.82 -2.48 0.36; In -1.49 -0.71 2.68; O 2.06 -1.72 -1.81; O 2.49 2.05 0.56; Ga -1.39 0.79 -3.11", "imaginary_wavenumber_cm⁻¹": 865}, "end": {"hydrogen_is": "a hydroxyl", "hydrogen": [{"nearest_O_Å": 0.978, "next_O_Å": 1.9, "between_those_O_Å": 2.65, "nearest_O's_metals": "Ga at 1.89 Å (4 O), Zn at 2.07 Å (4 O), Zn at 2.37 Å (5 O)", "Bader_charge_e": 0.61}]}, "end_over_the_start_eV": {"r²SCAN": 0.79, "HSE06": 0.72, "DD-PBE0": 0.73, "HISS": 0.76, "HSE06, relaxed": 0.73}, "barrier_eV": {"r²SCAN": 1.08, "HSE06": 0.99, "DD-PBE0": 0.99, "HISS": 1.0, "HSE06, relaxed": 1.01}, "barrier's_range_across_methods": {"eV": 0.09, "percent_of_their_mean": 9}, "zero-point_change_eV": -0.13, "rates": {"100 °C": {"prefactor_THz": 2000.0, "log10_of_the_rate_per_second": {"r²SCAN": 0.8, "HSE06": 1.9, "DD-PBE0": 1.9, "HISS": 1.8, "HSE06, relaxed": 1.7}, "range_in_decades": 1.2, "H's_rate_over_D's": 4.5}, "250 °C": {"prefactor_THz": 590.0, "log10_of_the_rate_per_second": {"r²SCAN": 4.4, "HSE06": 5.2, "DD-PBE0": 5.2, "HISS": 5.1, "HSE06, relaxed": 5.1}, "range_in_decades": 0.8, "H's_rate_over_D's": 2.9}, "400 °C": {"prefactor_THz": 320.0, "log10_of_the_rate_per_second": {"r²SCAN": 6.5, "HSE06": 7.1, "DD-PBE0": 7.1, "HISS": 7.0, "HSE06, relaxed": 7.0}, "range_in_decades": 0.6, "H's_rate_over_D's": 2.3}}}]}, {"charge": "−1", "start": {"hydrogen_is": "H on metal", "hydrogen": [{"nearest_O_Å": 2.565, "its_metals": "Zn at 1.64 Å (4 O), Ga at 1.96 Å (4 O)", "Bader_charge_e": -0.44}]}, "search": "43 relaxations at neighbouring places, 21 NEBs and 23 saddles", "ionising": "It can give electrons to the conduction band, as it becomes a hydroxyl. In r²SCAN the lowest such way found has its top 1.31 eV over the start. That is only an upper bound, and has no rate, since the band lies well over its true edge at this k-point.", "hops": [{"hop": "H moves among the metals", "saddles_on_the_way": 2, "H_moves_Å": [3.21], "film's_change": {"furthest_move": "In by 0.84 Å", "move_over_0.5_Å": "1 In, 3 O and 3 Zn", "bonds_broken": "2 In–O", "bonds_made": "2 In–O and 5 Zn–O"}, "saddle": {"its_unstable_mode_moves_most": "H", "hydrogen": [{"nearest_O_Å": 2.42, "its_metals": "Ga at 1.77 Å (4 O), Zn at 2.05 Å (4 O)", "Bader_charge_e": -0.48}], "atoms_within_3.5_Å_of_the_moving_H_xyz": "H 0.00 0.00 0.00; Ga -0.67 0.10 -1.63; Zn 1.87 -0.82 -0.04; O 1.22 0.00 -2.09; O -2.46 0.66 -0.99; O -1.50 -0.15 2.28; O -0.87 -1.76 -1.91; Ga -2.68 0.19 0.85; Ga -1.13 -1.96 1.87; Ga 2.10 1.55 -1.53; O 2.91 0.84 0.00; O 0.18 -2.90 0.86; O -2.49 -1.78 0.53; O 1.12 2.88 -0.58; O -0.03 2.59 2.16; O 2.51 -1.42 1.92", "imaginary_wavenumber_cm⁻¹": 158}, "end": {"hydrogen_is": "H on metal", "hydrogen": [{"nearest_O_Å": 2.463, "its_metals": "Ga at 1.58 Å (4 O)", "Bader_charge_e": -0.42}]}, "end_over_the_start_eV": {"r²SCAN": 0.88, "HSE06": 1.02, "DD-PBE0": 1.05, "HISS": 1.22, "HSE06, relaxed": 1.0}, "barrier_eV": {"r²SCAN": 1.19, "HSE06": 1.35, "DD-PBE0": 1.39, "HISS": 1.61, "HSE06, relaxed": 1.32}, "barrier's_range_across_methods": {"eV": 0.41, "percent_of_their_mean": 30}, "repeats": [{"method": "Exact exchange with RPA correlation in our DFT code, on r²SCAN's orbitals, with a screening cutoff of 200 eV and at the same k-point and structures. The program warns of so coarse a mesh, but in one InGaZnO₄ cell a 2×2×2 one moved a level and two barriers by under 0.01 eV (about 1% of a barrier).", "barrier_eV": 1.21}], "zero-point_change_eV": -0.1, "rates": {"100 °C": {"prefactor_THz": 220.0, "log10_of_the_rate_per_second": {"r²SCAN": -1.8, "HSE06": -3.8, "DD-PBE0": -4.4, "HISS": -7.4, "HSE06, relaxed": -3.5}, "range_in_decades": 5.6, "H's_rate_over_D's": 1.2}, "250 °C": {"prefactor_THz": 130.0, "log10_of_the_rate_per_second": {"r²SCAN": 2.6, "HSE06": 1.2, "DD-PBE0": 0.7, "HISS": -1.4, "HSE06, relaxed": 1.4}, "range_in_decades": 4.0, "H's_rate_over_D's": 1.1}, "400 °C": {"prefactor_THz": 100.0, "log10_of_the_rate_per_second": {"r²SCAN": 5.1, "HSE06": 3.9, "DD-PBE0": 3.6, "HISS": 2.0, "HSE06, relaxed": 4.1}, "range_in_decades": 3.1, "H's_rate_over_D's": 1.1}}}, {"hop": "H moves among the metals", "saddles_on_the_way": 1, "H_moves_Å": [3.61], "film's_change": {"furthest_move": "O by 0.84 Å", "move_over_0.5_Å": "2 O, 1 In and 2 Zn", "bonds_broken": "3 In–O", "bonds_made": "1 In–O, 1 Ga–O and 2 Zn–O"}, "saddle": {"its_unstable_mode_moves_most": "H", "hydrogen": [{"nearest_O_Å": 2.327, "its_metals": "Zn at 1.86 Å (4 O), In at 1.91 Å (5 O), In at 2.26 Å (6 O)", "Bader_charge_e": -0.41}], "atoms_within_3.5_Å_of_the_moving_H_xyz": "H 0.00 0.00 0.00; Zn -0.85 -1.55 -0.59; In -0.77 0.04 1.74; In 1.29 1.81 -0.37; O -0.80 2.14 -0.41; O -0.01 -2.05 1.16; O 2.19 0.07 -0.98; O -2.42 -0.72 0.46; O 1.02 0.39 3.02; O 0.00 -2.40 -2.33; O 0.77 2.07 -2.52; Ga -1.12 2.25 -2.30", "imaginary_wavenumber_cm⁻¹": 104}, "end": {"hydrogen_is": "H on metal", "hydrogen": [{"nearest_O_Å": 2.459, "its_metals": "In at 1.79 Å (5 O), In at 1.89 Å (6 O)", "Bader_charge_e": -0.43}]}, "end_over_the_start_eV": {"r²SCAN": 1.04, "HSE06": 0.93, "DD-PBE0": 0.89, "HISS": 0.78, "HSE06, relaxed": 0.92}, "barrier_eV": {"r²SCAN": 1.25, "HSE06": 1.16, "DD-PBE0": 1.13, "HISS": 1.1, "HSE06, relaxed": 1.17}, "barrier's_range_across_methods": {"eV": 0.15, "percent_of_their_mean": 13}, "zero-point_change_eV": 0.01, "rates": {"100 °C": {"prefactor_THz": 7.5, "log10_of_the_rate_per_second": {"r²SCAN": -4.0, "HSE06": -2.8, "DD-PBE0": -2.4, "HISS": -1.9, "HSE06, relaxed": -3.0}, "range_in_decades": 2.0, "H's_rate_over_D's": 1.1}, "250 °C": {"prefactor_THz": 8.2, "log10_of_the_rate_per_second": {"r²SCAN": 0.9, "HSE06": 1.8, "DD-PBE0": 2.0, "HISS": 2.4, "HSE06, relaxed": 1.6}, "range_in_decades": 1.5, "H's_rate_over_D's": 1.1}, "400 °C": {"prefactor_THz": 8.5, "log10_of_the_rate_per_second": {"r²SCAN": 3.6, "HSE06": 4.3, "DD-PBE0": 4.5, "HISS": 4.7, "HSE06, relaxed": 4.1}, "range_in_decades": 1.1, "H's_rate_over_D's": 1.1}}}]}], "note_on_the_runs": "A run of rough relaxations has up to four, with the time of all and the steps of the longest.", "run_times": ["rough r²SCAN relaxations of a search, in our DFT code, 17 runs (169 atoms): 75 to 696 s each on 8 vCPUs (AMD EPYC).", "rough r²SCAN bands, with their saddles and descents, in our DFT code, 77 runs (169 atoms): 80 to 2,584 s each on 8 vCPUs (AMD EPYC).", "a rough r²SCAN saddle and its descents, in our DFT code (169 atoms): 401 s on 4 vCPUs (Intel Xeon).", "r²SCAN saddle search and single point, in our DFT code, 6 runs (169 atoms): 263 to 811 s each on 8 vCPUs (AMD EPYC, AMD EPYC 9755).", "single points in HSE06, DD-PBE0, HISS, with the search for lower states, in our DFT code, 8 runs (169 atoms): 41 to 63 s each on one H200.", "HSE06 saddle search and single point, in our DFT code, 4 runs (169 atoms): 31 to 54 s each on one H200.", "r²SCAN relaxation and single point, in our DFT code, 5 runs (169 atoms): 261 to 330 s each on 8 vCPUs (AMD EPYC, AMD EPYC 9755).", "HSE06 relaxation and single point, in our DFT code, 4 runs (169 atoms): 22 to 32 s each on one H200.", "the whole cell's rough r²SCAN force constants, by finite differences, in our DFT code, 6 runs (169 atoms): 167 to 198 s each on one H200.", "single points in HSE06, DD-PBE0, HISS, with the search for lower states, in our DFT code, 2 runs (169 atoms): 40 to 48 s each on one H100.", "HSE06 saddle search and single point, in our DFT code (169 atoms): 33 s on one H100.", "HSE06 relaxation and single point, in our DFT code (169 atoms): 25 s on one H100.", "the whole cell's rough r²SCAN force constants, by finite differences, in our DFT code, 2 runs (169 atoms): 180 to 216 s each on one H100.", "single point with r²SCAN, then the RPA, in our DFT code, 3 runs (169 atoms): 96 to 101 s each on one H200.", "single point with r²SCAN, then the RPA, in our DFT code (169 atoms): 287 s on one H100.", "single points in r²SCAN, HSE06, DD-PBE0, HISS, with the search for lower states, in our DFT code, 4 runs (169 atoms): 44 to 69 s each on one H100."]}